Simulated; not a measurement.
{"material": "amorphous Si₈₈La₁₂ oxynitride with 75% N", "family": "silicate glasses and oxynitrides", "design": {"base": "Si", "second": "La", "second_percent": 12, "third": null, "third_percent": 0, "fourth": null, "fourth_percent": 0, "nitrogen": 75}, "nominal_atomic_percent": {"La": 4.98, "N": 43.89, "O": 14.63, "Si": 36.5}, "method": "One cell of this glass, which learned potentials quenched from the melt and DFT then relaxed. One cell's values scatter about the glass's. Springs kept the hot anions from pairing. So fast a quench leaves more disorder than a real glass has, and the composition may really crystallise or unmix. VASP then calculated the cells in r²SCAN+rVV10 at one k-point, without spin. A cell counts as relaxed if no force is over 0.15 eV/Å. A learned potential proposes how the ions follow a strain or a field, and directions in which it slides are pinned. That can leave one cell's modulus a fifth too high. The moduli are Voigt's averages, an upper bound. Neighbours are counted within 1.32 times the cation's usual distance to its three nearest anions, and their means are over the cations. The mean bond length averages each kind of bond's median. The formation energy is from the elements' crystals and molecules, whose runs had their own cutoff and k-meshes, with no correction. The electrons' responses are plain r²SCAN's. The spectrum is of independent electrons on a finer mesh, with the empty bands raised by HSE06's shift. Tauc's line is fitted where α is 30,000 to 200,000 per cm, and no gap is given where it ends well below the cells' lowest transitions. The index is at 633 nm, from ε∞ in a finite field, with that spectrum's dispersion.", "check_against_measurements": {"summary": "Against measurements on dense films and bulk glasses of oxides and oxynitrides, this method's mean error, and its root-mean-square error in a change, were: density 1% low and 5% (45 cases); Young's modulus 18% low and 21% (29 cases); index 1% high and 3% (34 cases); dielectric constant κ 3% low and 37% (76 cases); Tauc gap 13% low and 23% (31 cases, and 1 with no value). Over amorphous materials of all sorts, they were 1% high and 2% for 50 bond lengths, and 1% high and 13% for 53 coordination numbers. No formation energy or thermal conductivity was compared.", "properties": {"density": {"bar": "met", "least_change_taken_as_resolved": "12%"}, "Young's modulus": {"bar": "missed, with an error in a change of 21% (23% among films), against a bar of 11% and 64% for predicting no change", "least_change_taken_as_resolved": "26%"}, "refractive index": {"bar": "missed, with an error in a change of 4.1% among films, against a bar of 3.5% and 19% for predicting no change", "least_change_taken_as_resolved": "7%"}, "dielectric constant κ": {"bar": "missed, with an error in a change of 37% (45% among films), against a bar of 15% and 90% for predicting no change", "least_change_taken_as_resolved": "45%"}, "Tauc gap": {"bar": "missed, with an error in a change of 23%, against a bar of 9% and 39% for predicting no change", "least_change_taken_as_resolved": "26%"}, "mean bond length": {"bar": "missed, with an error in a change of 2.7% among films, against a bar of 2% and 22% for predicting no change", "least_change_taken_as_resolved": "4%"}, "mean coordination number": {"bar": "missed, with an error in a change of 13% (15% among films), against a bar of 10% and 69% for predicting no change", "least_change_taken_as_resolved": "17%"}}}, "atoms_in_the_cell": {"La": 5, "N": 43, "O": 15, "Si": 36}, "density_g_per_cm3": 3.573, "youngs_modulus_gpa": 181.583, "mean_coordination": 4.317, "mean_bond_length_angstrom": 1.883, "formation_energy_ev_per_atom": -1.644, "static_dielectric_constant": 10.163, "refractive_index": 1.99, "tauc_gap_ev": 4.437, "bulk_modulus_gpa": 129.847, "shear_modulus_gpa": 71.663, "electronic_dielectric_constant": 3.855, "hse06_gap_between_levels_at_gamma_ev": 4.126, "failures": [], "structure_from_the_learned_potential": {"cubic_cell_side_angstrom": 10.572, "positions_angstrom": {"La": [[0.073, 6.221, 2.896], [8.003, 4.461, 6.638], [10.025, 4.204, 9.913], [3.875, 7.458, 8.372], [2.927, 0.649, 2.736]], "N": [[3.263, 8.156, 4.838], [3.706, 3.926, 2.841], [0.438, 7.739, 4.899], [1.48, 5.106, 1.221], [0.452, 9.476, 9.221], [1.369, 4.68, 4.317], [6.269, 8.801, 7.091], [8.36, 1.921, 2.967], [1.036, 2.357, 9.547], [0.109, 1.156, 1.504], [5.458, 2.824, 9.556], [2.866, 2.339, 4.969], [6.623, 6.361, 5.539], [6.498, 4.182, 3.894], [2.426, 7.616, 10.31], [6.011, 8.654, 4.376], [7.97, 9.204, 9.193], [3.637, 1.206, 8.758], [8.383, 8.113, 5.606], [0.746, 8.806, 1.691], [4.503, 0.031, 5.668], [2.583, 3.654, 7.502], [10.095, 9.616, 6.878], [1.173, 5.497, 9.086], [5.963, 3.241, 1.505], [4.88, 9.387, 9.35], [6.544, 0.805, 8.306], [10.508, 4.449, 6.814], [8.854, 10.136, 1.212], [9.446, 9.973, 3.837], [6.587, 8.61, 1.045], [1.53, 0.989, 7.184], [7.767, 1.762, 0.118], [5.062, 2.624, 6.726], [8.537, 4.384, 1.657], [1.813, 10.536, 4.692], [9.203, 4.378, 4.411], [5.085, 0.605, 0.785], [3.71, 4.908, 10.558], [4.935, 5.181, 8.027], [2.389, 10.508, 0.24], [2.275, 8.896, 6.937], [4.146, 4.75, 5.345]], "O": [[9.261, 0.826, 8.61], [6.664, 4.944, 10.068], [6.325, 5.962, 1.634], [2.158, 6.249, 6.684], [8.253, 3.141, 8.466], [8.029, 7.183, 3.088], [7.249, 0.326, 5.281], [6.715, 0.014, 2.806], [4.867, 6.503, 3.491], [2.5, 2.435, 1.151], [8.641, 7.387, 0.638], [0.199, 2.278, 5.086], [5.127, 1.882, 3.869], [4.377, 9.164, 2.488], [7.978, 6.459, 7.88]], "Si": [[1.361, 1.454, 0.327], [1.848, 7.554, 5.741], [3.001, 9.708, 5.572], [8.237, 3.686, 3.231], [6.063, 9.794, 5.644], [5.738, 9.868, 1.763], [5.119, 4.514, 9.574], [4.536, 8.054, 3.766], [4.159, 4.143, 6.957], [6.049, 2.013, 0.374], [7.312, 7.189, 1.612], [7.945, 1.655, 8.96], [2.884, 4.021, 4.367], [5.156, 1.819, 8.236], [4.442, 1.748, 5.383], [7.308, 7.556, 4.474], [8.882, 1.301, 1.36], [2.874, 4.091, 1.314], [2.149, 5.931, 10.411], [1.442, 8.964, 0.109], [9.461, 9.794, 8.49], [1.38, 4.972, 7.506], [9.855, 8.929, 5.301], [5.301, 3.299, 3.03], [3.948, 0.076, 10.023], [7.981, 0.424, 3.791], [2.173, 2.135, 8.303], [10.244, 9.963, 2.21], [5.522, 5.453, 4.601], [6.364, 9.684, 8.586], [8.115, 8.95, 0.287], [0.084, 3.944, 5.17], [6.973, 4.583, 1.053], [1.073, 9.923, 7.605], [7.359, 7.441, 6.824], [1.482, 1.41, 5.523]]}}, "structure_relaxed_by_dft": {"cubic_cell_side_angstrom": 10.58, "positions_angstrom": {"La": [[0.06, 6.23, 2.908], [7.994, 4.471, 6.628], [10.001, 4.202, 9.904], [3.895, 7.464, 8.379], [2.931, 0.672, 2.74]], "N": [[3.264, 8.158, 4.844], [3.718, 3.929, 2.843], [0.439, 7.736, 4.905], [1.493, 5.132, 1.235], [0.465, 9.479, 9.228], [1.369, 4.68, 4.321], [6.267, 8.812, 7.099], [8.376, 1.917, 2.967], [1.03, 2.36, 9.554], [0.118, 1.15, 1.499], [5.464, 2.83, 9.561], [2.873, 2.338, 4.961], [6.617, 6.376, 5.548], [6.514, 4.193, 3.901], [2.438, 7.632, 10.304], [6.012, 8.669, 4.377], [7.974, 9.202, 9.196], [3.637, 1.204, 8.764], [8.387, 8.111, 5.609], [0.747, 8.794, 1.689], [4.504, 0.036, 5.671], [2.575, 3.66, 7.512], [10.108, 9.598, 6.889], [1.16, 5.497, 9.108], [5.982, 3.246, 1.509], [4.875, 9.393, 9.355], [6.546, 0.806, 8.319], [10.503, 4.465, 6.827], [8.87, 10.137, 1.204], [9.451, 9.962, 3.836], [6.588, 8.615, 1.036], [1.535, 0.986, 7.184], [7.78, 1.764, 0.11], [5.062, 2.631, 6.734], [8.56, 4.394, 1.66], [1.816, 10.551, 4.685], [9.211, 4.381, 4.42], [5.096, 0.604, 0.781], [3.713, 4.913, 10.565], [4.934, 5.187, 8.037], [2.392, 10.525, 0.253], [2.28, 8.905, 6.937], [4.148, 4.755, 5.352]], "O": [[9.266, 0.816, 8.612], [6.681, 4.945, 10.078], [6.332, 5.965, 1.632], [2.151, 6.256, 6.712], [8.258, 3.136, 8.448], [8.029, 7.19, 3.09], [7.255, 0.332, 5.284], [6.725, 0.013, 2.802], [4.87, 6.513, 3.493], [2.51, 2.45, 1.144], [8.656, 7.388, 0.643], [0.2, 2.288, 5.105], [5.15, 1.897, 3.881], [4.376, 9.175, 2.491], [7.964, 6.461, 7.893]], "Si": [[1.367, 1.46, 0.325], [1.85, 7.556, 5.753], [2.999, 9.718, 5.57], [8.256, 3.683, 3.234], [6.065, 9.805, 5.648], [5.744, 9.876, 1.761], [5.126, 4.521, 9.585], [4.539, 8.065, 3.771], [4.153, 4.153, 6.967], [6.058, 2.02, 0.374], [7.315, 7.196, 1.609], [7.949, 1.649, 8.959], [2.888, 4.024, 4.368], [5.154, 1.822, 8.244], [4.448, 1.755, 5.387], [7.304, 7.565, 4.477], [8.896, 1.296, 1.357], [2.883, 4.108, 1.319], [2.149, 5.944, 10.422], [1.449, 8.972, 0.113], [9.476, 9.789, 8.499], [1.369, 4.974, 7.528], [9.859, 8.926, 5.302], [5.318, 3.31, 3.034], [3.95, 0.077, 10.034], [7.993, 0.417, 3.789], [2.17, 2.137, 8.311], [10.257, 9.955, 2.215], [5.524, 5.458, 4.607], [6.364, 9.69, 8.594], [8.125, 8.953, 0.285], [0.086, 3.952, 5.186], [6.991, 4.589, 1.058], [1.077, 9.93, 7.612], [7.363, 7.453, 6.832], [1.487, 1.413, 5.525]]}}, "run_times": ["melt and quench on the learned potential PET-MAD-S 1.6 (with VASP's single points, to correct its pressure), 6 runs (99 to 101 atoms): 2,771 to 4,846 s each on 4 vCPUs (Intel Xeon).", "r²SCAN+rVV10 relaxation in VASP, 6 runs (99 to 101 atoms): 236 to 537 s each on 16 vCPUs (AMD EPYC, Intel Xeon).", "r²SCAN response to a field in VASP, 4 runs (99 to 101 atoms): 1,617 to 1,818 s each on 16 vCPUs (AMD EPYC, Intel Xeon).", "r²SCAN+rVV10 force constants in VASP, 4 runs (99 to 101 atoms): 341 to 1,579 s each on 16 vCPUs (AMD EPYC, Intel Xeon).", "r²SCAN+rVV10 elastic constants in VASP, 6 runs (99 to 101 atoms): 540 to 932 s each on 16 vCPUs (AMD EPYC, Intel Xeon).", "HSE06 levels in VASP, 4 runs (99 to 101 atoms): 170 to 197 s each on 16 vCPUs (AMD EPYC, Intel Xeon).", "r²SCAN optical spectrum in VASP, 4 runs (99 to 101 atoms): 353 to 782 s each on 16 vCPUs (AMD EPYC, Intel Xeon)."]}